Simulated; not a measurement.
{"formula": "NaNpSn2I8", "space_group": "P2/m", "property": "Bader charges", "method": {"name": "r²SCAN+U (U = 1 eV on Np), with Bader's analysis of the density", "program": "our DFT code", "known_error": "In our tests on over 100 crystals, our DFT code's and VASP's mean charges of an element differed by 0.01 e in the median, and by about 0.3 e at most, in perchlorates, where our DFT code's match a calculation with all the electrons."}, "notes": ["Sites are numbered by element in the order of the structure's list, and are given only where an element's atoms differ by 0.05 e or more.", "A Bader charge is not an oxidation state: in a salt it's usually smaller, and in an alloy it also counts how the atoms share the space.", "Our own script averages the atoms' charges, and gives any maximum of the density on a bond between two like atoms of a non-metal or metalloid to those atoms.", "The values leave out spin–orbit coupling.", "The remaining notes are on the crystal's structure and ground state.", "The ground state's moments on neptunium are the spins alone, without the orbital moments that spin–orbit coupling brings. The real moments on neptunium, and their order, may be quite different, or they may vanish.", "With spin–orbit coupling a gap in r²SCAN+U is usually too narrow, so it needn't be nearer the real one than the gap without.", "r²SCAN+U can choose the wrong magnetic order, or give one to a crystal that really has none."], "caution": "The crystal's structure or ground state is in some doubt; see the notes after the results.", "structure": {"cell": {"a": 7.293, "b": 9.213, "c": 7.726, "beta": 91.04}, "sites": [["Na", "1a", 0, 0, 0], ["Np", "1b", 0, 0.5, 0], ["Sn", "2l", 0.5, 0.2415, 0.5], ["I", "2m", 0.2598, 0, 0.6505], ["I", "2n", 0.2409, 0.5, 0.6671], ["I", "4o", 0.2496, 0.2531, 0.1541]], "relaxed_in": "r²SCAN+U (U = 1 eV on Np)", "starting_structure": "a calculated one from the Alexandria database"}, "values": {"mean_charges_e": {"Na": 0.87, "Np": 1.85, "Sn": 1.02, "I": -0.6}, "charges_of_unlike_sites_e": {"I1": -0.53, "I2": -0.58, "I3": -0.63}, "mean_basin_volumes_Å3": {"Na": 10.6, "Np": 23.9, "Sn": 26.0, "I": 53.1}}, "ground_state": {"method": "r²SCAN+U", "program": "our DFT code", "energy_above_hull_meV_per_atom": 34, "magnetic_order": "ferromagnetic", "kind_of_order_is_decided_in_this_method": false}, "notes_on_the_results": {"notes": ["The remaining notes are on the crystal's structure and ground state.", "The magnetic order is undecided, since the lowest states are too close to rank with confidence. The spins lie 7.3 Å or more apart and hardly couple, so they would be paramagnetic at all but the lowest temperatures."]}, "run_times": {"this_property": ["Our DFT code, r²SCAN+U single point with Bader charges (12 atoms, 72 k-points, spin-polarised): 72 s on 16 vCPUs (Intel Xeon)."]}}